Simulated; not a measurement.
{"formula": "Sc2S3", "space_group": "P-1", "property": "dielectric response", "method": {"name": "r²SCAN perturbation theory, at 0 K", "program": "dft", "known_error": "In our tests against measurements, in r²SCAN, electronic permittivities over 5, in transition metals' compounds, were typically 16% too high (12 crystals), and static ones under 20 in those compounds were 13% off (10, mostly measured at room temperature)."}, "notes": ["The indices and the reflectance, at normal incidence, hold well below the gap and above the vibrations, and the polarisability is by Clausius and Mossotti's relation. A single permittivity is a mean over directions, and the single index and the reflectance follow from the mean electronic permittivity. The principal indices are listed lowest first, and the birefringence is their spread.", "Tensors have x along a and y in the plane of a and b, and a Born tensor is that of the atom at its site's listed position, with a row for each direction of the field. An element's sites are numbered in the structure's order.", "The listed frequencies are harmonic, at Γ and transverse, with each degenerate set given once. Stability away from Γ wasn't calculated.", "The remaining notes are on the crystal's structure and ground state.", "The gap in r²SCAN is typically 20 to 30% too narrow, by our tests."], "caution": "Some of these results are doubtful; see the notes after them.", "structure": {"cell": {"a": 6.41, "b": 6.409, "c": 12.266, "alpha": 79.98, "beta": 85.02, "gamma": 60.04}, "sites": [["Sc", "1a", 0, 0, 0], ["Sc", "1g", 0, 0.5, 0.5], ["Sc", "2i", 0.3324, 0.3327, 0], ["Sc", "2i", 0.3329, 0.8409, 0.4778], ["Sc", "2i", 0.3349, 0.7474, 0.7531], ["S", "2i", 0.0086, 0.7069, 0.8806], ["S", "2i", 0.0258, 0.1134, 0.6186], ["S", "2i", 0.3214, 0.4858, 0.6185], ["S", "2i", 0.3335, 0.0309, 0.8806], ["S", "2i", 0.343, 0.6171, 0.1213], ["S", "2i", 0.3467, 0.218, 0.3815]], "relaxed_in": "r²SCAN", "starting_structure": "a guess, made by putting other elements into another crystal's structure, and relaxing or resizing it with learned potentials"}, "values": {"static_permittivity": 19.5, "electronic_permittivity": 7.04, "ionic_permittivity": 12.5, "refractive_index": 2.65, "principal_refractive_indices": [2.575, 2.689, 2.694], "birefringence": 0.119, "reflectance_below_the_gap": 0.205, "electronic_polarisability_Å3_per_formula_unit": 17.1, "static_permittivity_tensor": [[19.8, -0.4, -0.1], [-0.4, 20.2, 0.1], [-0.1, 0.1, 18.5]], "electronic_permittivity_tensor": [[7.24, -0.01, 0], [-0.01, 7.25, 0.01], [0, 0.01, 6.63]], "born_charges_e": [{"site": "Sc1", "mean": 3.67, "tensor": [[3.77, -0.82, -0.07], [-0.83, 4.76, 0.14], [0.04, -0.07, 2.49]]}, {"site": "Sc2", "mean": 4.02, "tensor": [[4.76, -0.58, 0.01], [0.58, 4.76, 0], [0.01, 0.01, 2.55]]}, {"site": "Sc3", "mean": 3.64, "tensor": [[4.47, 0.41, 0.05], [0.4, 3.99, -0.09], [-0.05, 0.08, 2.47]]}, {"site": "Sc4", "mean": 3.51, "tensor": [[4.11, 0.32, 0], [-0.32, 4.1, 0], [0, 0, 2.31]]}, {"site": "Sc5", "mean": 4.6, "tensor": [[3.56, -0.04, 0], [0, 3.58, 0.01], [0, 0, 6.67]]}, {"site": "S1", "mean": -2.61, "tensor": [[-3.06, 0.01, 0.92], [0.04, -2.44, -0.02], [0.93, -0.01, -2.34]]}, {"site": "S2", "mean": -2.62, "tensor": [[-2.68, 0.32, -0.39], [0.31, -2.86, 0.84], [-0.42, 0.84, -2.33]]}, {"site": "S3", "mean": -2.62, "tensor": [[-2.54, -0.24, -0.54], [-0.24, -2.98, -0.77], [-0.52, -0.79, -2.35]]}, {"site": "S4", "mean": -2.61, "tensor": [[-2.57, -0.25, -0.46], [-0.26, -2.93, -0.79], [-0.45, -0.82, -2.34]]}, {"site": "S5", "mean": -2.51, "tensor": [[-2.46, 0.27, -0.47], [0.28, -2.78, 0.83], [-0.47, 0.8, -2.28]]}, {"site": "S6", "mean": -2.62, "tensor": [[-3.09, -0.08, 0.93], [-0.08, -2.44, -0.08], [0.95, -0.07, -2.34]]}], "infrared_active_frequencies_cm-1": [72, 73, 124, 130, 133, 150, 150, 187, 188, 191, 199, 201, 226, 236, 241, 250, 250, 254, 256, 256, 260, 290, 293, 297, 302, 303, 309, 313, 354, 402], "permittivity_that_each_adds": [0.04, 0.02, 0.03, 0.01, 0.39, 0.18, 0.15, 0.34, 0.42, 0.91, 0.53, 2.62, 0.01, 1.67, 1.06, 0.19, 0.72, 0.55, 0.19, 0.72, 0.34, 0.45, 0.02, 0.31, 0.09, 0.15, 0.07, 0.16, 0.13, 0.0], "other_optical_frequencies_cm-1": [133, 135, 144, 154, 189, 191, 191, 198, 219, 220, 228, 233, 236, 243, 250, 254, 258, 265, 270, 272, 287, 304, 305, 308, 311, 343, 376], "highest_polar_longitudinal_frequency_cm-1": 406}, "ground_state": {"method": "r²SCAN", "program": "dft", "energy_above_hull_meV_per_atom": 12, "magnetic_order": "none"}, "notes_on_the_results": {"notes": ["The k-mesh may be coarse for the vibrations. It wasn't refined further, since a small error in their forces would change the static permittivity by under 4%.", "Of the 12.5 that the ions add to the mean permittivity, 2.62 comes from the vibration at 201 cm⁻¹ (kinetic energy 65% Sc and 35% S), 1.67 from that at 236 cm⁻¹ (54% S and 46% Sc) and 1.06 from that at 241 cm⁻¹ (61% S and 39% Sc). The lowest vibration that adds 0.1 or more is at 133 cm⁻¹ (78% Sc and 22% S), and adds 0.39. The polar vibrations' mean frequency, weighted by what each adds and taken over inverse squares, is 215 cm⁻¹. That leaves out those under 133 cm⁻¹, which together add only 0.10.", "The lowest optical vibration's kinetic energy is 51% Sc and 49% S, and the highest one's 56% S and 44% Sc.", "The structure's symmetry forbids piezoelectricity.", "The remaining notes are on the crystal's structure and ground state.", "The crystal lies 12 meV per atom above another structure of this formula, one from the Materials Project in space group Fddd."]}, "run_times": {"this_property": ["r²SCAN DFPT Γ-point phonons, permittivity and Born charges with their ground state (20 atoms, 40 k-points, further k-points of its own for the field's response): 1.8 min on 16 vCPUs (AMD EPYC)."]}}